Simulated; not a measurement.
{"material": "amorphous La₀.₈Sc₀.₂O₁.₅ on 4H-SiC", "family": "amorphous insulators on GaN and silicon carbide", "design": {"channel": "4H-SiC", "host": "La", "guest": "Sc", "share": 0.2, "nitrogen": 0}, "what": "one periodic stack of amorphous La₀.₈Sc₀.₂O₁.₅ and 4H-SiC(0001), with two interfaces", "formula": "La27Sc7C120H24O63Si120", "method": "Quenched from the melt with the learned potential PET-MAD, and partly relaxed in r²SCAN with the channel's inner planes held. The barriers use this stack's line-up, HSE06 edges for the channel, and dielectric-dependent PBE0 edges for the vibrating glass. The channel is two mirrored halves, whose backs are capped with hydrogen and face each other across a gap.", "check_against_measurements": {"summary": "Barriers for holes were compared with 18 photoemission values from three groups, mostly of simple oxides on GaN. A change of insulator within one group's values was 0.63 eV off, against 1.03 eV for predicting no change, but among the metal oxides alone it was hardly better than predicting no change. Barriers for electrons failed the same check (1.6 eV off, no better than no change), and oxynitrides, the interface's own dipole and the other properties are unchecked.", "properties": {"barrier for holes": {"bar": "missed, with an error in a change of 0.63 eV, where 0.5 was allowed and predicting no change gives 1.03", "least_change_taken_as_resolved": "0.65 eV"}}, "failed": {"barrier for electrons": "an error in a change of 1.63 eV, against a bar of 0.50 and 1.60 for predicting no change"}}, "caveats": ["The hybrid's gaps of these glasses can miss those of real films by about 2 eV either way. Silica's is 9.9 eV against a measured 8.9 (Afanas'ev and Stesmans, 2000), and MgO's barriers on GaN are 2.3 eV for holes and 0.1 for electrons, against a measured 1.2 and 2.8 (Supardan and colleagues, 2019)."], "caution": "Some of these results are doubtful; see the notes after them.", "quench_ps": 13.8, "barriers_ev": {"electrons": 0.065, "holes": 2.122}, "r2scan_gap_at_one_k_point_ev": 1.661, "largest_force_left_ev_angstrom": 0.352, "structure_from_learned_potential": {"lattice_angstrom": [[9.228, 5.328, 0.0], [-9.228, 5.328, 0.0], [0.0, 0.0, 45.498]], "sites_fractional": [["Si", 0.0055, 0.5041, 0.6035], ["Si", 0.1658, 0.8405, 0.6022], ["Si", 0.001, 0.004, 0.6025], ["Si", 0.1711, 0.3363, 0.6024], ["Si", 0.3387, 0.6661, 0.6011], ["Si", 0.3358, 0.1691, 0.6008], ["Si", 0.5027, 0.498, 0.6022], ["Si", 0.666, 0.8373, 0.6021], ["Si", 0.4943, 0.996, 0.602], ["Si", 0.668, 0.3313, 0.6031], ["Si", 0.8338, 0.6706, 0.6044], ["Si", 0.835, 0.1677, 0.6034], ["C", 0.1705, 0.6717, 0.5895], ["C", 0.3326, 0.0015, 0.5876], ["C", 0.1678, 0.1681, 0.5883], ["C", 0.3371, 0.4998, 0.5878], ["C", 0.5006, 0.8343, 0.5877], ["C", 0.5042, 0.3339, 0.588], ["C", 0.6675, 0.6687, 0.5894], ["C", 0.8344, 0.0023, 0.5885], ["C", 0.6661, 0.1647, 0.5894], ["C", 0.835, 0.5022, 0.5905], ["C", 0.9979, 0.835, 0.5888], ["C", 0.0018, 0.3355, 0.5893], ["Si", 0.1671, 0.6675, 0.5474], ["Si", 0.3331, 0.0, 0.5466], ["Si", 0.1664, 0.1667, 0.5469], ["Si", 0.334, 0.4997, 0.5467], ["Si", 0.5002, 0.8336, 0.5466], ["Si", 0.501, 0.3335, 0.5468], ["Si", 0.667, 0.6671, 0.5474], ["Si", 0.8335, 0.0005, 0.5471], ["Si", 0.6666, 0.1663, 0.5474], ["Si", 0.8335, 0.5005, 0.5479], ["Si", 0.9992, 0.8334, 0.5472], ["Si", 0.0001, 0.3336, 0.5475], ["C", 0.1667, 0.5, 0.5333], ["C", 0.3333, 0.8333, 0.5333], ["C", 0.1667, 1.0, 0.5333], ["C", 0.3333, 0.3333, 0.5333], ["C", 0.5, 0.6667, 0.5333], ["C", 0.5, 0.1667, 0.5333], ["C", 0.6667, 0.5, 0.5333], ["C", 0.8333, 0.8333, 0.5333], ["C", 0.6667, 1.0, 0.5333], ["C", 0.8333, 0.3333, 0.5333], ["C", 0.0, 0.6667, 0.5333], ["C", 0.0, 0.1667, 0.5333], ["Si", 0.1667, 0.5, 0.4916], ["Si", 0.3333, 0.8333, 0.4916], ["Si", 0.1667, 1.0, 0.4916], ["Si", 0.3333, 0.3333, 0.4916], ["Si", 0.5, 0.6667, 0.4916], ["Si", 0.5, 0.1667, 0.4916], ["Si", 0.6667, 0.5, 0.4916], ["Si", 0.8333, 0.8333, 0.4916], ["Si", 0.6667, 1.0, 0.4916], ["Si", 0.8333, 0.3333, 0.4916], ["Si", 0.0, 0.6667, 0.4916], ["Si", 0.0, 0.1667, 0.4916], ["C", 0.1667, 0.6667, 0.4778], ["C", 0.3333, 0.0, 0.4778], ["C", 0.1667, 0.1667, 0.4778], ["C", 0.3333, 0.5, 0.4778], ["C", 0.5, 0.8333, 0.4778], ["C", 0.5, 0.3333, 0.4778], ["C", 0.6667, 0.6667, 0.4778], ["C", 0.8333, 0.0, 0.4778], ["C", 0.6667, 0.1667, 0.4778], ["C", 0.8333, 0.5, 0.4778], ["C", 0.0, 0.8333, 0.4778], ["C", 0.0, 0.3333, 0.4778], ["Si", 0.1667, 0.6667, 0.4363], ["Si", 0.3333, 0.0, 0.4363], ["Si", 0.1667, 0.1667, 0.4363], ["Si", 0.3333, 0.5, 0.4363], ["Si", 0.5, 0.8333, 0.4363], ["Si", 0.5, 0.3333, 0.4363], ["Si", 0.6667, 0.6667, 0.4363], ["Si", 0.8333, 0.0, 0.4363], ["Si", 0.6667, 0.1667, 0.4363], ["Si", 0.8333, 0.5, 0.4363], ["Si", 0.0, 0.8333, 0.4363], ["Si", 0.0, 0.3333, 0.4363], ["C", 1.0, 0.5, 0.4226], ["C", 0.1667, 0.8333, 0.4226], ["C", 0.0, 0.0, 0.4226], ["C", 0.1667, 0.3333, 0.4226], ["C", 0.3333, 0.6667, 0.4226], ["C", 0.3333, 0.1667, 0.4226], ["C", 0.5, 0.5, 0.4226], ["C", 0.6667, 0.8333, 0.4226], ["C", 0.5, 1.0, 0.4226], ["C", 0.6667, 0.3333, 0.4226], ["C", 0.8333, 0.6667, 0.4226], ["C", 0.8333, 0.1667, 0.4226], ["Si", 1.0, 0.5, 0.381], ["Si", 0.1667, 0.8333, 0.381], ["Si", 0.0, 0.0, 0.381], ["Si", 0.1667, 0.3333, 0.381], ["Si", 0.3333, 0.6667, 0.381], ["Si", 0.3333, 0.1667, 0.381], ["Si", 0.5, 0.5, 0.381], ["Si", 0.6667, 0.8333, 0.381], ["Si", 0.5, 1.0, 0.381], ["Si", 0.6667, 0.3333, 0.381], ["Si", 0.8333, 0.6667, 0.381], ["Si", 0.8333, 0.1667, 0.381], ["C", 0.1667, 0.6667, 0.3671], ["C", 0.3333, 0.0, 0.3671], ["C", 0.1667, 0.1667, 0.3671], ["C", 0.3333, 0.5, 0.3671], ["C", 0.5, 0.8333, 0.3671], ["C", 0.5, 0.3333, 0.3671], ["C", 0.6667, 0.6667, 0.3671], ["C", 0.8333, 0.0, 0.3671], ["C", 0.6667, 0.1667, 0.3671], ["C", 0.8333, 0.5, 0.3671], ["C", 0.0, 0.8333, 0.3671], ["C", 0.0, 0.3333, 0.3671], ["H", 0.1667, 0.6667, 0.3436], ["H", 0.3333, 0.0, 0.3436], ["H", 0.1667, 0.1667, 0.3436], ["H", 0.3333, 0.5, 0.3436], ["H", 0.5, 0.8333, 0.3436], ["H", 0.5, 0.3333, 0.3436], ["H", 0.6667, 0.6667, 0.3436], ["H", 0.8333, 0.0, 0.3436], ["H", 0.6667, 0.1667, 0.3436], ["H", 0.8333, 0.5, 0.3436], ["H", 0.0, 0.8333, 0.3436], ["H", 0.0, 0.3333, 0.3436], ["Si", 0.0025, 0.5025, 0.9975], ["Si", 0.1715, 0.8371, 0.0012], ["Si", 0.0034, 0.9979, 0.9998], ["Si", 0.1627, 0.3295, 0.9999], ["Si", 0.334, 0.6701, 0.9991], ["Si", 0.3327, 0.1671, 0.005], ["Si", 0.494, 0.4963, 0.9985], ["Si", 0.6677, 0.8347, 0.9971], ["Si", 0.5022, 0.0083, 0.0004], ["Si", 0.6658, 0.3346, 0.0], ["Si", 0.8377, 0.6666, 0.999], ["Si", 0.8342, 0.1678, 0.9985], ["C", 0.1671, 0.6671, 0.0136], ["C", 0.3354, 0.002, 0.0158], ["C", 0.1652, 0.1664, 0.015], ["C", 0.3309, 0.5, 0.0131], ["C", 0.5022, 0.8373, 0.0127], ["C", 0.5006, 0.336, 0.0146], ["C", 0.6658, 0.6655, 0.0117], ["C", 0.8346, 0.0, 0.0125], ["C", 0.6699, 0.1702, 0.014], ["C", 0.8352, 0.5, 0.0132], ["C", 0.0015, 0.8325, 0.0143], ["C", 0.9992, 0.3347, 0.0131], ["Si", 0.1663, 0.666, 0.055], ["Si", 0.3337, 0.0002, 0.0565], ["Si", 0.1662, 0.1666, 0.056], ["Si", 0.3329, 0.5003, 0.0548], ["Si", 0.5007, 0.834, 0.0546], ["Si", 0.5002, 0.334, 0.0558], ["Si", 0.6664, 0.6666, 0.0542], ["Si", 0.8331, 0.9998, 0.0545], ["Si", 0.6678, 0.1674, 0.0552], ["Si", 0.8341, 0.5, 0.0548], ["Si", 0.9997, 0.8328, 0.0553], ["Si", 0.9995, 0.3339, 0.0547], ["C", 0.1667, 0.5, 0.0691], ["C", 0.3333, 0.8333, 0.0691], ["C", 0.1667, 1.0, 0.0691], ["C", 0.3333, 0.3333, 0.0691], ["C", 0.5, 0.6667, 0.0691], ["C", 0.5, 0.1667, 0.0691], ["C", 0.6667, 0.5, 0.0691], ["C", 0.8333, 0.8333, 0.0691], ["C", 0.6667, 1.0, 0.0691], ["C", 0.8333, 0.3333, 0.0691], ["C", 0.0, 0.6667, 0.0691], ["C", 0.0, 0.1667, 0.0691], ["Si", 0.1667, 0.5, 0.1107], ["Si", 0.3333, 0.8333, 0.1107], ["Si", 0.1667, 1.0, 0.1107], ["Si", 0.3333, 0.3333, 0.1107], ["Si", 0.5, 0.6667, 0.1107], ["Si", 0.5, 0.1667, 0.1107], ["Si", 0.6667, 0.5, 0.1107], ["Si", 0.8333, 0.8333, 0.1107], ["Si", 0.6667, 1.0, 0.1107], ["Si", 0.8333, 0.3333, 0.1107], ["Si", 0.0, 0.6667, 0.1107], ["Si", 0.0, 0.1667, 0.1107], ["C", 0.1667, 0.6667, 0.1245], ["C", 0.3333, 0.0, 0.1245], ["C", 0.1667, 0.1667, 0.1245], ["C", 0.3333, 0.5, 0.1245], ["C", 0.5, 0.8333, 0.1245], ["C", 0.5, 0.3333, 0.1245], ["C", 0.6667, 0.6667, 0.1245], ["C", 0.8333, 0.0, 0.1245], ["C", 0.6667, 0.1667, 0.1245], ["C", 0.8333, 0.5, 0.1245], ["C", 0.0, 0.8333, 0.1245], ["C", 0.0, 0.3333, 0.1245], ["Si", 0.1667, 0.6667, 0.166], ["Si", 0.3333, 0.0, 0.166], ["Si", 0.1667, 0.1667, 0.166], ["Si", 0.3333, 0.5, 0.166], ["Si", 0.5, 0.8333, 0.166], ["Si", 0.5, 0.3333, 0.166], ["Si", 0.6667, 0.6667, 0.166], ["Si", 0.8333, 0.0, 0.166], ["Si", 0.6667, 0.1667, 0.166], ["Si", 0.8333, 0.5, 0.166], ["Si", 0.0, 0.8333, 0.166], ["Si", 0.0, 0.3333, 0.166], ["C", 1.0, 0.5, 0.1797], ["C", 0.1667, 0.8333, 0.1797], ["C", 0.0, 0.0, 0.1797], ["C", 0.1667, 0.3333, 0.1797], ["C", 0.3333, 0.6667, 0.1797], ["C", 0.3333, 0.1667, 0.1797], ["C", 0.5, 0.5, 0.1797], ["C", 0.6667, 0.8333, 0.1797], ["C", 0.5, 1.0, 0.1797], ["C", 0.6667, 0.3333, 0.1797], ["C", 0.8333, 0.6667, 0.1797], ["C", 0.8333, 0.1667, 0.1797], ["Si", 1.0, 0.5, 0.2214], ["Si", 0.1667, 0.8333, 0.2214], ["Si", 0.0, 0.0, 0.2214], ["Si", 0.1667, 0.3333, 0.2214], ["Si", 0.3333, 0.6667, 0.2214], ["Si", 0.3333, 0.1667, 0.2214], ["Si", 0.5, 0.5, 0.2214], ["Si", 0.6667, 0.8333, 0.2214], ["Si", 0.5, 1.0, 0.2214], ["Si", 0.6667, 0.3333, 0.2214], ["Si", 0.8333, 0.6667, 0.2214], ["Si", 0.8333, 0.1667, 0.2214], ["C", 0.1667, 0.6667, 0.2352], ["C", 0.3333, 0.0, 0.2352], ["C", 0.1667, 0.1667, 0.2352], ["C", 0.3333, 0.5, 0.2352], ["C", 0.5, 0.8333, 0.2352], ["C", 0.5, 0.3333, 0.2352], ["C", 0.6667, 0.6667, 0.2352], ["C", 0.8333, 0.0, 0.2352], ["C", 0.6667, 0.1667, 0.2352], ["C", 0.8333, 0.5, 0.2352], ["C", 0.0, 0.8333, 0.2352], ["C", 0.0, 0.3333, 0.2352], ["H", 0.1667, 0.6667, 0.2587], ["H", 0.3333, 0.0, 0.2587], ["H", 0.1667, 0.1667, 0.2587], ["H", 0.3333, 0.5, 0.2587], ["H", 0.5, 0.8333, 0.2587], ["H", 0.5, 0.3333, 0.2587], ["H", 0.6667, 0.6667, 0.2587], ["H", 0.8333, 0.0, 0.2587], ["H", 0.6667, 0.1667, 0.2587], ["H", 0.8333, 0.5, 0.2587], ["H", 0.0, 0.8333, 0.2587], ["H", 0.0, 0.3333, 0.2587], ["O", 0.2089, 0.1981, 0.8058], ["O", 0.1786, 0.5089, 0.6896], ["Sc", 0.445, 0.8477, 0.8003], ["La", 0.4197, 0.5612, 0.6757], ["O", 0.4575, 0.1285, 0.6931], ["O", 0.5864, 0.3702, 0.9072], ["La", 0.8895, 0.8165, 0.8628], ["O", 0.582, 0.9276, 0.7637], ["O", 0.6662, 0.8477, 0.6383], ["O", 0.6644, 0.833, 0.9609], ["O", 0.6349, 0.6239, 0.8556], ["O", 0.8101, 0.2857, 0.8363], ["O", 0.6652, 0.3232, 0.6398], ["O", 0.6496, 0.3327, 0.9646], ["La", 0.6647, 0.6291, 0.9306], ["La", 0.9626, 0.0954, 0.9282], ["La", 0.8033, 0.3311, 0.9286], ["O", 0.9735, 0.9758, 0.6967], ["O", 0.5891, 0.2459, 0.7684], ["O", 0.6763, 0.7801, 0.6983], ["O", 0.0123, 0.3472, 0.9021], ["La", 0.1484, 0.5683, 0.737], ["La", 0.4381, 0.6713, 0.8604], ["O", 0.3295, 0.3103, 0.69], ["Sc", 0.8178, 0.8459, 0.6621], ["O", 0.8344, 0.1703, 0.9625], ["La", 0.6791, 0.6507, 0.8007], ["O", 0.0178, 0.5152, 0.6395], ["O", 0.2767, 0.7662, 0.7663], ["La", 0.0975, 0.769, 0.8009], ["La", 0.2406, 0.7414, 0.6675], ["O", 0.8876, 0.5482, 0.8911], ["O", 0.0069, 0.5075, 0.9612], ["La", 0.3959, 0.1967, 0.9369], ["O", 0.9053, 0.8381, 0.9108], ["La", 0.6656, 0.4167, 0.8607], ["O", 0.9787, 0.8914, 0.7711], ["O", 0.9983, 0.0078, 0.6389], ["La", 0.0625, 0.7462, 0.9281], ["O", 0.2932, 0.1486, 0.7529], ["La", 0.3544, 0.9687, 0.8597], ["O", 0.2368, 0.4372, 0.8463], ["La", 0.424, 0.0102, 0.7432], ["La", 0.2746, 0.4472, 0.7948], ["O", 0.2299, 0.673, 0.8958], ["O", 0.0555, 0.2769, 0.7656], ["La", 0.8803, 0.7717, 0.7271], ["O", 0.4834, 0.4233, 0.7909], ["O", 0.3348, 0.6752, 0.9633], ["La", 0.632, 0.0593, 0.6742], ["O", 0.8352, 0.1661, 0.6395], ["O", 0.8507, 0.6666, 0.9633], ["La", 0.0303, 0.2657, 0.6754], ["La", 0.1848, 0.1973, 0.8593], ["O", 0.0432, 0.6942, 0.7058], ["O", 0.488, 0.6669, 0.9091], ["O", 0.9175, 0.0557, 0.8635], ["O", 0.4759, 0.4762, 0.9627], ["O", 0.5655, 0.9343, 0.8419], ["O", 0.1277, 0.9307, 0.8478], ["La", 0.8189, 0.2896, 0.7831], ["O", 0.8342, 0.684, 0.641], ["O", 0.1935, 0.8556, 0.9662], ["Sc", 0.5473, 0.7625, 0.7348], ["O", 0.8333, 0.2771, 0.6961], ["O", 0.1508, 0.3085, 0.9646], ["O", 0.1822, 0.3419, 0.6378], ["O", 0.2569, 0.7297, 0.8313], ["O", 0.4752, 0.6756, 0.8066], ["O", 0.4983, 0.0318, 0.9653], ["O", 0.4733, 0.9764, 0.6376], ["O", 0.4351, 0.8314, 0.7058], ["Sc", 0.1029, 0.1126, 0.7689], ["O", 0.8709, 0.6345, 0.8255], ["La", 0.8539, 0.4881, 0.6757], ["O", 0.3707, 0.9971, 0.8004], ["La", 0.2422, 0.4812, 0.9291], ["O", 0.5068, 0.4834, 0.6381], ["O", 0.3519, 0.6605, 0.6369], ["O", 0.6654, 0.6584, 0.7513], ["La", 0.4834, 0.8786, 0.9303], ["La", 0.1957, 0.0482, 0.6749], ["O", 0.3423, 0.1731, 0.6366], ["Sc", 0.501, 0.314, 0.6652], ["O", 0.3772, 0.5546, 0.7387], ["La", 0.4878, 0.3905, 0.7365], ["O", 0.0226, 0.0007, 0.9647], ["O", 0.9731, 0.5187, 0.7744], ["O", 0.4336, 0.2183, 0.8445], ["O", 0.6396, 0.4678, 0.6953], ["La", 0.0526, 0.5093, 0.8637], ["O", 0.6842, 0.0961, 0.8995], ["Sc", 0.4091, 0.2028, 0.7994], ["Sc", 0.7544, 0.099, 0.8598], ["O", 0.3378, 0.9895, 0.9093], ["O", 0.1624, 0.8596, 0.6381], ["O", 0.2196, 0.2294, 0.909]]}, "structure_after_r2scan": {"lattice_angstrom": [[9.228, 5.328, 0.0], [-9.228, 5.328, 0.0], [0.0, 0.0, 45.498]], "sites_fractional": [["Si", 0.0019, 0.5044, 0.6027], ["Si", 0.1677, 0.8406, 0.6019], ["Si", 0.9988, 0.0019, 0.6024], ["Si", 0.1686, 0.335, 0.6033], ["Si", 0.3359, 0.6691, 0.6023], ["Si", 0.3364, 0.1696, 0.6006], ["Si", 0.5024, 0.5023, 0.6019], ["Si", 0.667, 0.8378, 0.6019], ["Si", 0.4989, 0.0014, 0.6017], ["Si", 0.6696, 0.3347, 0.601], ["Si", 0.834, 0.6681, 0.603], ["Si", 0.8337, 0.1698, 0.6031], ["C", 0.169, 0.6714, 0.5893], ["C", 0.3341, 0.0026, 0.5876], ["C", 0.167, 0.1678, 0.5888], ["C", 0.3347, 0.5015, 0.5889], ["C", 0.5004, 0.8349, 0.5883], ["C", 0.5032, 0.3367, 0.5879], ["C", 0.6679, 0.6697, 0.589], ["C", 0.834, 0.0036, 0.5886], ["C", 0.6674, 0.1675, 0.5884], ["C", 0.8352, 0.5029, 0.5886], ["C", 0.9991, 0.8352, 0.5887], ["C", 0.0017, 0.3363, 0.5894], ["Si", 0.1671, 0.6675, 0.5473], ["Si", 0.3332, 0.0001, 0.5466], ["Si", 0.1662, 0.1666, 0.5472], ["Si", 0.3334, 0.5, 0.5472], ["Si", 0.5, 0.8333, 0.5469], ["Si", 0.5006, 0.3338, 0.5466], ["Si", 0.6668, 0.6671, 0.5472], ["Si", 0.8335, 0.0008, 0.5471], ["Si", 0.6669, 0.1665, 0.547], ["Si", 0.8337, 0.5007, 0.5471], ["Si", 0.9996, 0.8336, 0.5471], ["Si", 0.0001, 0.3336, 0.5475], ["C", 0.1667, 0.5, 0.5333], ["C", 0.3333, 0.8333, 0.5333], ["C", 0.1667, 1.0, 0.5333], ["C", 0.3333, 0.3333, 0.5333], ["C", 0.5, 0.6667, 0.5333], ["C", 0.5, 0.1667, 0.5333], ["C", 0.6667, 0.5, 0.5333], ["C", 0.8333, 0.8333, 0.5333], ["C", 0.6667, 1.0, 0.5333], ["C", 0.8333, 0.3333, 0.5333], ["C", 0.0, 0.6667, 0.5333], ["C", 0.0, 0.1667, 0.5333], ["Si", 0.1667, 0.5, 0.4916], ["Si", 0.3333, 0.8333, 0.4916], ["Si", 0.1667, 1.0, 0.4916], ["Si", 0.3333, 0.3333, 0.4916], ["Si", 0.5, 0.6667, 0.4916], ["Si", 0.5, 0.1667, 0.4916], ["Si", 0.6667, 0.5, 0.4916], ["Si", 0.8333, 0.8333, 0.4916], ["Si", 0.6667, 1.0, 0.4916], ["Si", 0.8333, 0.3333, 0.4916], ["Si", 0.0, 0.6667, 0.4916], ["Si", 0.0, 0.1667, 0.4916], ["C", 0.1667, 0.6667, 0.4778], ["C", 0.3333, 0.0, 0.4778], ["C", 0.1667, 0.1667, 0.4778], ["C", 0.3333, 0.5, 0.4778], ["C", 0.5, 0.8333, 0.4778], ["C", 0.5, 0.3333, 0.4778], ["C", 0.6667, 0.6667, 0.4778], ["C", 0.8333, 0.0, 0.4778], ["C", 0.6667, 0.1667, 0.4778], ["C", 0.8333, 0.5, 0.4778], ["C", 0.0, 0.8333, 0.4778], ["C", 0.0, 0.3333, 0.4778], ["Si", 0.1667, 0.6667, 0.4363], ["Si", 0.3333, 0.0, 0.4363], ["Si", 0.1667, 0.1667, 0.4363], ["Si", 0.3333, 0.5, 0.4363], ["Si", 0.5, 0.8333, 0.4363], ["Si", 0.5, 0.3333, 0.4363], ["Si", 0.6667, 0.6667, 0.4363], ["Si", 0.8333, 0.0, 0.4363], ["Si", 0.6667, 0.1667, 0.4363], ["Si", 0.8333, 0.5, 0.4363], ["Si", 0.0, 0.8333, 0.4363], ["Si", 0.0, 0.3333, 0.4363], ["C", 1.0, 0.5, 0.4226], ["C", 0.1667, 0.8333, 0.4226], ["C", 0.0, 0.0, 0.4226], ["C", 0.1667, 0.3333, 0.4226], ["C", 0.3333, 0.6667, 0.4226], ["C", 0.3333, 0.1667, 0.4226], ["C", 0.5, 0.5, 0.4226], ["C", 0.6667, 0.8333, 0.4226], ["C", 0.5, 1.0, 0.4226], ["C", 0.6667, 0.3333, 0.4226], ["C", 0.8333, 0.6667, 0.4226], ["C", 0.8333, 0.1667, 0.4226], ["Si", 1.0, 0.5, 0.381], ["Si", 0.1667, 0.8333, 0.381], ["Si", 0.0, 0.0, 0.381], ["Si", 0.1667, 0.3333, 0.381], ["Si", 0.3333, 0.6667, 0.381], ["Si", 0.3333, 0.1667, 0.381], ["Si", 0.5, 0.5, 0.381], ["Si", 0.6667, 0.8333, 0.381], ["Si", 0.5, 1.0, 0.381], ["Si", 0.6667, 0.3333, 0.381], ["Si", 0.8333, 0.6667, 0.381], ["Si", 0.8333, 0.1667, 0.381], ["C", 0.1667, 0.6667, 0.3671], ["C", 0.3333, 0.0, 0.3671], ["C", 0.1667, 0.1667, 0.3671], ["C", 0.3333, 0.5, 0.3671], ["C", 0.5, 0.8333, 0.3671], ["C", 0.5, 0.3333, 0.3671], ["C", 0.6667, 0.6667, 0.3671], ["C", 0.8333, 0.0, 0.3671], ["C", 0.6667, 0.1667, 0.3671], ["C", 0.8333, 0.5, 0.3671], ["C", 0.0, 0.8333, 0.3671], ["C", 0.0, 0.3333, 0.3671], ["H", 0.1667, 0.6667, 0.3436], ["H", 0.3333, 0.0, 0.3436], ["H", 0.1667, 0.1667, 0.3436], ["H", 0.3333, 0.5, 0.3436], ["H", 0.5, 0.8333, 0.3436], ["H", 0.5, 0.3333, 0.3436], ["H", 0.6667, 0.6667, 0.3436], ["H", 0.8333, 0.0, 0.3436], ["H", 0.6667, 0.1667, 0.3436], ["H", 0.8333, 0.5, 0.3436], ["H", 0.0, 0.8333, 0.3436], ["H", 0.0, 0.3333, 0.3436], ["Si", 0.999, 0.4986, 0.9977], ["Si", 0.1675, 0.8355, 0.0005], ["Si", 0.0018, 0.9958, 0.0001], ["Si", 0.1625, 0.3292, 0.0006], ["Si", 0.3305, 0.666, 0.9989], ["Si", 0.3322, 0.1668, 0.0104], ["Si", 0.4916, 0.4956, 0.9991], ["Si", 0.668, 0.8321, 0.9971], ["Si", 0.5034, 0.006, 0.9993], ["Si", 0.6669, 0.3347, 0.9998], ["Si", 0.8357, 0.6644, 0.9995], ["Si", 0.8342, 0.1645, 0.999], ["C", 0.1652, 0.6663, 0.013], ["C", 0.3352, 0.0006, 0.0148], ["C", 0.1646, 0.1649, 0.0154], ["C", 0.3296, 0.499, 0.0136], ["C", 0.5005, 0.8347, 0.0119], ["C", 0.4999, 0.3343, 0.0145], ["C", 0.6645, 0.6635, 0.0119], ["C", 0.8339, 0.9976, 0.0128], ["C", 0.6689, 0.1684, 0.0135], ["C", 0.834, 0.4985, 0.0136], ["C", 0.9998, 0.831, 0.0144], ["C", 0.9983, 0.3327, 0.0134], ["Si", 0.1654, 0.6656, 0.0547], ["Si", 0.3337, 0.9992, 0.0566], ["Si", 0.1654, 0.1663, 0.0568], ["Si", 0.3326, 0.5006, 0.055], ["Si", 0.5008, 0.8337, 0.0542], ["Si", 0.5009, 0.3344, 0.0565], ["Si", 0.6661, 0.6666, 0.0542], ["Si", 0.8327, 0.9988, 0.0545], ["Si", 0.668, 0.167, 0.0549], ["Si", 0.8343, 0.4995, 0.0548], ["Si", 0.999, 0.8319, 0.0553], ["Si", 0.9993, 0.3339, 0.0548], ["C", 0.1667, 0.5, 0.0691], ["C", 0.3333, 0.8333, 0.0691], ["C", 0.1667, 1.0, 0.0691], ["C", 0.3333, 0.3333, 0.0691], ["C", 0.5, 0.6667, 0.0691], ["C", 0.5, 0.1667, 0.0691], ["C", 0.6667, 0.5, 0.0691], ["C", 0.8333, 0.8333, 0.0691], ["C", 0.6667, 1.0, 0.0691], ["C", 0.8333, 0.3333, 0.0691], ["C", 0.0, 0.6667, 0.0691], ["C", 0.0, 0.1667, 0.0691], ["Si", 0.1667, 0.5, 0.1107], ["Si", 0.3333, 0.8333, 0.1107], ["Si", 0.1667, 1.0, 0.1107], ["Si", 0.3333, 0.3333, 0.1107], ["Si", 0.5, 0.6667, 0.1107], ["Si", 0.5, 0.1667, 0.1107], ["Si", 0.6667, 0.5, 0.1107], ["Si", 0.8333, 0.8333, 0.1107], ["Si", 0.6667, 1.0, 0.1107], ["Si", 0.8333, 0.3333, 0.1107], ["Si", 0.0, 0.6667, 0.1107], ["Si", 0.0, 0.1667, 0.1107], ["C", 0.1667, 0.6667, 0.1245], ["C", 0.3333, 0.0, 0.1245], ["C", 0.1667, 0.1667, 0.1245], ["C", 0.3333, 0.5, 0.1245], ["C", 0.5, 0.8333, 0.1245], ["C", 0.5, 0.3333, 0.1245], ["C", 0.6667, 0.6667, 0.1245], ["C", 0.8333, 0.0, 0.1245], ["C", 0.6667, 0.1667, 0.1245], ["C", 0.8333, 0.5, 0.1245], ["C", 0.0, 0.8333, 0.1245], ["C", 0.0, 0.3333, 0.1245], ["Si", 0.1667, 0.6667, 0.166], ["Si", 0.3333, 0.0, 0.166], ["Si", 0.1667, 0.1667, 0.166], ["Si", 0.3333, 0.5, 0.166], ["Si", 0.5, 0.8333, 0.166], ["Si", 0.5, 0.3333, 0.166], ["Si", 0.6667, 0.6667, 0.166], ["Si", 0.8333, 0.0, 0.166], ["Si", 0.6667, 0.1667, 0.166], ["Si", 0.8333, 0.5, 0.166], ["Si", 0.0, 0.8333, 0.166], ["Si", 0.0, 0.3333, 0.166], ["C", 1.0, 0.5, 0.1797], ["C", 0.1667, 0.8333, 0.1797], ["C", 0.0, 0.0, 0.1797], ["C", 0.1667, 0.3333, 0.1797], ["C", 0.3333, 0.6667, 0.1797], ["C", 0.3333, 0.1667, 0.1797], ["C", 0.5, 0.5, 0.1797], ["C", 0.6667, 0.8333, 0.1797], ["C", 0.5, 1.0, 0.1797], ["C", 0.6667, 0.3333, 0.1797], ["C", 0.8333, 0.6667, 0.1797], ["C", 0.8333, 0.1667, 0.1797], ["Si", 1.0, 0.5, 0.2214], ["Si", 0.1667, 0.8333, 0.2214], ["Si", 0.0, 0.0, 0.2214], ["Si", 0.1667, 0.3333, 0.2214], ["Si", 0.3333, 0.6667, 0.2214], ["Si", 0.3333, 0.1667, 0.2214], ["Si", 0.5, 0.5, 0.2214], ["Si", 0.6667, 0.8333, 0.2214], ["Si", 0.5, 1.0, 0.2214], ["Si", 0.6667, 0.3333, 0.2214], ["Si", 0.8333, 0.6667, 0.2214], ["Si", 0.8333, 0.1667, 0.2214], ["C", 0.1667, 0.6667, 0.2352], ["C", 0.3333, 0.0, 0.2352], ["C", 0.1667, 0.1667, 0.2352], ["C", 0.3333, 0.5, 0.2352], ["C", 0.5, 0.8333, 0.2352], ["C", 0.5, 0.3333, 0.2352], ["C", 0.6667, 0.6667, 0.2352], ["C", 0.8333, 0.0, 0.2352], ["C", 0.6667, 0.1667, 0.2352], ["C", 0.8333, 0.5, 0.2352], ["C", 0.0, 0.8333, 0.2352], ["C", 0.0, 0.3333, 0.2352], ["H", 0.1667, 0.6667, 0.2587], ["H", 0.3333, 0.0, 0.2587], ["H", 0.1667, 0.1667, 0.2587], ["H", 0.3333, 0.5, 0.2587], ["H", 0.5, 0.8333, 0.2587], ["H", 0.5, 0.3333, 0.2587], ["H", 0.6667, 0.6667, 0.2587], ["H", 0.8333, 0.0, 0.2587], ["H", 0.6667, 0.1667, 0.2587], ["H", 0.8333, 0.5, 0.2587], ["H", 0.0, 0.8333, 0.2587], ["H", 0.0, 0.3333, 0.2587], ["O", 0.1831, 0.1433, 0.8049], ["O", 0.1083, 0.4323, 0.6897], ["Sc", 0.414, 0.7894, 0.7999], ["La", 0.3532, 0.5147, 0.6749], ["O", 0.4115, 0.0349, 0.6964], ["O", 0.56, 0.3126, 0.9068], ["La", 0.8654, 0.7611, 0.8638], ["O", 0.5509, 0.8667, 0.7632], ["O", 0.672, 0.8461, 0.6383], ["O", 0.6685, 0.8306, 0.9609], ["O", 0.6104, 0.5703, 0.8549], ["O", 0.7823, 0.2348, 0.838], ["O", 0.6714, 0.3353, 0.6373], ["O", 0.6521, 0.3397, 0.9644], ["La", 0.6553, 0.5793, 0.931], ["La", 0.9342, 0.0551, 0.9274], ["La", 0.785, 0.2972, 0.9292], ["O", 0.9743, 0.9286, 0.6954], ["O", 0.5646, 0.188, 0.7685], ["O", 0.6619, 0.7537, 0.6978], ["O", 0.9991, 0.316, 0.9031], ["La", 0.1178, 0.5012, 0.7382], ["La", 0.4183, 0.6217, 0.8604], ["O", 0.3443, 0.2932, 0.6897], ["Sc", 0.814, 0.8177, 0.6615], ["O", 0.8328, 0.1599, 0.9631], ["La", 0.6598, 0.6035, 0.8], ["O", 0.0033, 0.5158, 0.6387], ["O", 0.2474, 0.7024, 0.7675], ["La", 0.0676, 0.7146, 0.7998], ["La", 0.1789, 0.6975, 0.6694], ["O", 0.8645, 0.5137, 0.8926], ["O", 0.9982, 0.4982, 0.9613], ["La", 0.3609, 0.1381, 0.9358], ["O", 0.8967, 0.8049, 0.9111], ["La", 0.6354, 0.362, 0.8599], ["O", 0.9575, 0.837, 0.7696], ["O", 0.9889, 0.9989, 0.6389], ["La", 0.0546, 0.7138, 0.9295], ["O", 0.2703, 0.1027, 0.7521], ["La", 0.3249, 0.9113, 0.8586], ["O", 0.2124, 0.3869, 0.8458], ["La", 0.3947, 0.9527, 0.744], ["La", 0.2555, 0.3943, 0.7947], ["O", 0.2151, 0.6346, 0.8946], ["O", 0.0308, 0.2275, 0.766], ["La", 0.8553, 0.7127, 0.7242], ["O", 0.4668, 0.3723, 0.7914], ["O", 0.3252, 0.6617, 0.9628], ["La", 0.5878, 0.9607, 0.6757], ["O", 0.8326, 0.1726, 0.6395], ["O", 0.847, 0.6617, 0.9639], ["La", 0.9967, 0.1842, 0.6744], ["La", 0.1573, 0.1445, 0.8585], ["O", 0.002, 0.6167, 0.7075], ["O", 0.4868, 0.6373, 0.9092], ["O", 0.8929, 0.0035, 0.8613], ["O", 0.4697, 0.4714, 0.9637], ["O", 0.5388, 0.8828, 0.8433], ["O", 0.0998, 0.8759, 0.847], ["La", 0.7927, 0.2322, 0.7836], ["O", 0.8315, 0.6728, 0.6392], ["O", 0.1889, 0.8605, 0.9654], ["Sc", 0.5212, 0.7047, 0.7343], ["O", 0.7935, 0.1652, 0.6984], ["O", 0.1515, 0.3034, 0.9656], ["O", 0.1739, 0.3332, 0.6392], ["O", 0.2286, 0.6747, 0.8308], ["O", 0.4545, 0.625, 0.8067], ["O", 0.4989, 0.0241, 0.9637], ["O", 0.4907, 0.9957, 0.6371], ["O", 0.3859, 0.7455, 0.7054], ["Sc", 0.0773, 0.0597, 0.7676], ["O", 0.8469, 0.5807, 0.8258], ["La", 0.8354, 0.3842, 0.6769], ["O", 0.343, 0.942, 0.8002], ["La", 0.2335, 0.4578, 0.9292], ["O", 0.5044, 0.4945, 0.6385], ["O", 0.3398, 0.6677, 0.6387], ["O", 0.6411, 0.6053, 0.75], ["La", 0.4903, 0.8532, 0.9308], ["La", 0.2181, 0.0399, 0.675], ["O", 0.3506, 0.1792, 0.6364], ["Sc", 0.5162, 0.3408, 0.6605], ["O", 0.3508, 0.4955, 0.7378], ["La", 0.4788, 0.3445, 0.7358], ["O", 0.0256, 0.0019, 0.9652], ["O", 0.9403, 0.4611, 0.7746], ["O", 0.4061, 0.164, 0.8437], ["O", 0.6518, 0.4218, 0.697], ["La", 0.0293, 0.4666, 0.864], ["O", 0.6894, 0.0524, 0.9019], ["Sc", 0.3826, 0.1495, 0.7987], ["Sc", 0.7313, 0.0472, 0.86], ["O", 0.3233, 0.947, 0.9086], ["O", 0.1682, 0.8563, 0.6379], ["O", 0.1937, 0.1763, 0.9084]]}, "definitions": "The barrier for holes is the channel's valence edge less the insulator's, and that for electrons is the insulator's conduction edge less the channel's. By our own rule, the glass's valence edge passes over one filled level for every 20 anions, which in oxides usually puts it 0.2 to 0.7 eV under the highest, and with nitrogen can put it further. Its conduction edge passes over up to as many empty levels that are spread over fewer than ten atoms.", "notes_on_the_results": {"known_limit": "Against 12 measured cases on GaN and SiC, ten of this method's conduction edges were within about 0.8 eV, as often high as low. MgO's was about 3 eV too low, and that of an oxide of Al and Ti 1.5 eV too high. So a change in the barrier for electrons between insulators was no better than predicting none. "}, "run_times": ["r²SCAN and HSE06 on the channel's crystal (8 atoms): 8 s on 16 vCPUs (Intel Xeon).", "melt, quench and vibrations of the glass with PET-MAD, 6 runs (100 atoms): 1,864 to 2,225 s each on 4 vCPUs (AMD EPYC).", "r²SCAN relaxation of the glass in the DFT code, 6 runs (100 atoms): 293 to 573 s each on 16 vCPUs (AMD EPYC, Intel Xeon).", "levels of the glass in the DFT code, once with HSE06 and twice with dielectric-dependent PBE0, 6 runs (100 atoms): 297 to 589 s each on 16 vCPUs (AMD EPYC, Intel Xeon).", "melt and quench of the insulator on the channel with PET-MAD, 10 runs (265 atoms): 746 to 1,531 s each on 16 vCPUs (AMD EPYC, Intel Xeon).", "r²SCAN relaxation of the stack in the DFT code, 10 runs (361 atoms): 221 to 709 s each on 16 vCPUs (AMD EPYC, Intel Xeon)."]}